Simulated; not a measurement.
{"fragment": "SiH3", "formula": "SiH3", "covered_by": "Cl*, 6 in the cell, or 5.6 a nm²", "face": "Rh(211)", "about": "Part of a network of reactions for the thermal atomic layer deposition of Rh on itself. The slab was cut from the crystal at rev-vdW-DF2's lattice (a = 3.811 Å), and is 8.4 Å thick, with its lowest 50% of atoms held. It has (111) terraces three atoms wide, between (100) steps. In rev-vdW-DF2's tests of this slab with Cl, CO and an adatom, a finer k-mesh than the energies' moved an energy of adsorption by up to 0.02 eV (1.3%), a wider cell (where the site was the same) by 0.006 eV (0.4%), and more held layers by 0.03 eV (1.7%), where the percentages are of those energies' mean size. The clean slab has no moment in rev-vdW-DF2, but r²SCAN+rVV10 has a magnetic state that is 2 meV an atom lower, which isn't used.", "method": "Plane-wave PAW DFT in our DFT code. rev-vdW-DF2 made the structures and vibrations, from starts that learned potentials proposed, and r²SCAN+rVV10, optB88-vdW and RPBE are single points on those structures. optB88-vdW is close kin to rev-vdW-DF2, so their agreement shows little. RPBE has no dispersion, so it binds large fragments too weakly, to the slab and to each other. A star marks what is adsorbed. Energies are electronic, with no zero-point energy unless they say so. PET-MAD ran with D3 dispersion. The slab is Rh72, with its lowest 36 atoms held, in a cell of 1.07 nm² by 25 Å, with a dipole correction. Its k-mesh is 2×2 shifted for structures and 3×3 for energies, which are extrapolated from a Gaussian smearing of 0.2 eV. Each energy had a search for lower electronic states. rev-vdW-DF2's also tested for a magnet, and the other methods have spin only where it found one. In a bond or a structure the slab's atoms are marked (s) and the layer's (l), and z is from the slab's highest atom under the layer alone. Atoms count as bonded within 1.22 times the sum of their covalent radii plus 0.1 Å, and hollows of different stacking aren't told apart. Wavenumbers are with the slab held still, so by the reduced mass the stretch of a bond to one of its atoms is too low, by up to about half where that atom is much the lighter. The layer is held still too, so the stretch of a heavy atom's bond to one of its light atoms can be several times too low. The layer's copies are spectators, and whatever the equation names is added to them. Every structure has that same count, which stay whole on the slab but are arranged anew, and its energy is taken against the layer alone, as its own search arranged it, which needn't be the lowest way. What is added can squeeze the spectators into the rest of a small cell, which can cost more than on a wide face at this coverage. Only a metal atom that is added, bare or in a complex, may bond to spectators, and not if one of its ligands is their like. Any other bond to one counts as another species, and so as another step. Whether such a layer would form, or last at a process's temperature, isn't tested here.", "the_layer_alone_in_rev-vdW-DF2": {"copies_by_their_bonds": {"Cl to 3 Rh": 3, "Cl to 2 Rh": 3}}, "known_errors": ["Against 9 binding energies of H, O and small molecules on Ru, Rh and Ir, derived from measurements, the mean absolute error was 0.33 eV (29% of the mean size) in rev-vdW-DF2, 0.49 (43%) in r²SCAN+rVV10, 0.33 (29%) in optB88-vdW and 0.29 (25%) in RPBE. In rev-vdW-DF2, all of them were too strong. RPBE's error is mostly that of NH₃ and two alkanes, which it binds too weakly or not at all. In rev-vdW-DF2, 7 differences between them of over 0.2 eV (0.61 on average) were 25% off, and 100% had the right sign. So rev-vdW-DF2 missed our pass mark (0.2 eV and 25%, with differences under 50% off and 85% right in sign). Trends between faces are barely tested. No measured case had a halogen, a precursor or a large ligand, or was on Mo or a compound.", "That check is of clean faces. Among spectators only two values were checked, water's binding among O on Ru and CO's barrier to burning among O on Rh (with 0.44 of a layer, against the measured 0.5), and the mean absolute error was 0.18 eV (20% of the mean size) in rev-vdW-DF2, 0.33 (37%) in r²SCAN+rVV10, 0.18 (21%) in optB88-vdW and 0.27 (30%) in RPBE. These are too few for a pass.", "A lower arrangement may exist. A fragment that is no step's reactant has seldom had such a start.", "Of 161 random states and tops on covered faces, a search twice as long from another seed found one lower by over 0.1 eV for 29 (18%), by 1.12 eV at most, and only a higher one for 25. It found one for 1 of the 2 that had none.", "In 14 random cases with no spin in the narrower cells, VASP's r²SCAN+rVV10 gave the saddles' heights over their two ends within 0.008 eV of this program's on average (1.0% of their mean size), and 0.04 eV at worst."], "search": "The learned potential PET-MAD relaxed 68 starts, and then 32 changes to the lowest. One more had DFT's state on the clean face, held while the spectators settled. Some were set aside, as it broke up (21 starts); it bonded to a spectator (12 starts). Another learned potential relaxed the lowest again. DFT relaxed 5 of the proposed structures.", "reaction": "SiH4(g) → SiH3* + 0.5 H2(g)", "its_energy_eV": {"covered": {"rev-vdW-DF2": -2.09, "r²SCAN+rVV10": -2.6, "optB88-vdW": -1.77, "RPBE": -1.11, "range": "1.49 eV, 79% of their mean size (0.83 eV without RPBE)", "signs": "agree"}, "clean": {"rev-vdW-DF2": -2.49, "r²SCAN+rVV10": -2.86, "optB88-vdW": -2.31, "RPBE": -1.9}}, "rise_from_the_clean_face_eV": {"rev-vdW-DF2": 0.4, "r²SCAN+rVV10": 0.27, "optB88-vdW": 0.55, "RPBE": 0.79, "range": "0.52 eV, 103% of their mean size (0.28 eV without RPBE)", "signs": "agree"}, "in_rev-vdW-DF2": {"bonded": "Si to 5 Rh; H to 1 Rh (×3)", "bonded_on_the_clean_face": "Si to 3 Rh; H to 1 Rh (×2)", "bonds_to_the_slab_Å": {"Si1–Rh(s)": [2.36, 2.37, 2.37, 2.38, 2.5], "H2–Rh(s)": [1.67], "H3–Rh(s)": [1.65], "H4–Rh(s)": [1.8]}, "own_bonds_Å": {"Si1–H2": 1.79, "Si1–H3": 1.87, "Si1–H4": 1.67}, "bader_charge_e": 0.67, "bader_charges_e": {"Si1": 1.55, "H2": -0.26, "H3": -0.2, "H4": -0.43}, "work_function_eV": {"the_layer_alone": 5.68, "with_it": 5.51}, "wavenumbers_cm-1": "273 275 301 367 501 523 562 656 806 1421 1583 1676", "to_the_nearest_spectators_Å": ["H2–Cl(l) 2.93", "H3–Cl(l) 3.15", "H2–Cl(l) 3.24"], "structure_Å": "Si1 0.00 0.00 0.35; H2 0.43 -1.42 1.35; H3 -1.57 0.34 1.30; H4 0.99 1.16 1.01; Rh(s) -0.94 1.03 -1.56; Rh(s) 1.21 -0.72 -1.56; Rh(s) 1.48 1.77 -0.61; Rh(s) -0.14 -2.37 0.10; Rh(s) -2.30 -0.55 0.13; Cl(l) 3.18 -2.34 0.93; Cl(l) -3.88 -1.79 1.46; Cl(l) -1.36 -4.12 1.27"}, "doubts": ["Some of these results are doubtful; see the notes after them."], "notes_on_the_results": {"doubts": ["In rev-vdW-DF2 1 of 5 starts of SiH3* didn't stay as they were. The lowest of those became SiH2* + H*, 0.88 eV above the given state, which may be short-lived.", "In rev-vdW-DF2 2 of 3 starts of SiH3* on the clean face didn't stay as they were. The lowest of those became SiH* + 2 H*, 1.29 eV below the given state, which may be short-lived."]}, "run_times": ["a search for a fragment's layers with the learned potential PET-MAD (90 atoms): 3,252 s on 16 vCPUs (AMD EPYC).", "anneals by molecular dynamics, and relaxations with a learned potential, and not DFT (78 atoms): 102 s on one shared H100.", "relaxations with a learned potential, and not DFT, 2 runs (78 to 82 atoms): 1 s each on one shared H100.", "rev-vdW-DF2 relaxation of a slab in our DFT code, 9 runs (78 to 82 atoms): 85 to 272 s each on 16 vCPUs (AMD EPYC, Intel Xeon).", "rev-vdW-DF2 single point on a slab in our DFT code, with a search for lower electronic states, 3 runs (78 to 82 atoms): 26 to 336 s each on 16 vCPUs (AMD EPYC).", "a search for a fragment's poses with the learned potential PET-MAD (76 atoms): 178 s on 16 vCPUs (Intel Xeon).", "a search for a fragment's poses among spectators with the learned potential PET-MAD (82 atoms): 426 s on 16 vCPUs (AMD EPYC).", "a search for spectators' places around a held fragment with the learned potential PET-MAD (82 atoms): 201 s on 16 vCPUs (Intel Xeon).", "r²SCAN+rVV10 single point on a slab in our DFT code, with a search for lower electronic states, 2 runs (78 to 82 atoms): 144 to 249 s each on 16 vCPUs (AMD EPYC).", "optB88-vdW single point on a slab in our DFT code, with a search for lower electronic states, 2 runs (78 to 82 atoms): 58 to 74 s each on 16 vCPUs (AMD EPYC).", "RPBE single point on a slab in our DFT code, with a search for lower electronic states, 2 runs (78 to 82 atoms): 38 to 60 s each on 16 vCPUs (AMD EPYC).", "rev-vdW-DF2 force constants of an adsorbate by finite differences in our DFT code (82 atoms): 292 s on 16 vCPUs (AMD EPYC)."]}